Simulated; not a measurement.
{"formula": "YNiPb", "space_group": "Pnma", "property": "shifts of the vibrations at Γ with pressure", "method": {"name": "harmonic modes at Γ, from force constants by perturbation theory in r²SCAN, in cells with 2% less and more volume, with the shape and atoms relaxed", "program": "The DFT code, with our own scripts for the modes and their slopes", "known_error": "In our only test on a metal, Sb, the slope was nearly twice the measured one, while in 14 insulators without moments, half of 62 measured slopes, all under 10 cm⁻¹ per GPa, were met within 0.4."}, "notes": ["A Grüneisen parameter is −d ln ν/d ln V, and a slope is that times the frequency over the bulk modulus, both at zero pressure and 0 K.", "Under 50 cm⁻¹ neither a Grüneisen parameter nor a slope counts as a value, since a small error in the forces can change them much.", "In our tests, two codes' Grüneisen parameters differed by up to 0.15 for lines above 170 cm⁻¹, and mostly by up to 0.4 for those from 90 to 150, and none under 90 was compared. For a line near 90 cm⁻¹ that pressure softens fast, they were −5.9 and −4.4.", "In our tests on 20 non-magnetic metals in r²SCAN, 1.5 times the k-points along each axis changed the highest line's Grüneisen parameter by 3% or less in 18, and by 10 and 14% in the other two.", "The k-points can move a metal's low modes far: in our tests a denser mesh raised one by half in one metal, and made a large imaginary one real in another.", "The vibrations are calculated without spin–orbit coupling, which can shift them with such heavy atoms."], "caution": "Some of these results are doubtful; see the notes after them.", "values": {"highest_mode_slope_cm-1_per_GPa": 4.1, "highest_mode_gruneisen_parameter": 1.96, "least_gruneisen_parameter_of_modes_from_50_cm-1": 1.1, "modes": [{"frequency_cm-1": 49, "symmetry": "B1g", "allowed_in": "Raman", "gruneisen_parameter": null, "slope_cm-1_per_GPa": null, "kinetic_energy_and_motion": "Pb 62%, Y 23%, Ni 16%"}, {"frequency_cm-1": 51, "symmetry": "Ag", "allowed_in": "Raman", "gruneisen_parameter": 1.8, "slope_cm-1_per_GPa": 1.0, "kinetic_energy_and_motion": "Pb 71%, Y 19%"}, {"frequency_cm-1": 71, "symmetry": "B1u", "allowed_in": "infrared", "gruneisen_parameter": 1.1, "slope_cm-1_per_GPa": 0.9, "kinetic_energy_and_motion": "Pb 93%"}, {"frequency_cm-1": 73, "symmetry": "Ag", "allowed_in": "Raman", "gruneisen_parameter": 1.8, "slope_cm-1_per_GPa": 1.5, "kinetic_energy_and_motion": "Pb 75%, Ni 23%"}, {"frequency_cm-1": 73, "symmetry": "Au", "allowed_in": "neither Raman nor infrared", "gruneisen_parameter": 1.5, "slope_cm-1_per_GPa": 1.2, "kinetic_energy_and_motion": "Pb 70%, Ni 27%"}, {"frequency_cm-1": 74, "symmetry": "B2g", "allowed_in": "Raman", "gruneisen_parameter": 2.7, "slope_cm-1_per_GPa": 2.2, "kinetic_energy_and_motion": "Pb 57%, Y 27%, Ni 16%"}, {"frequency_cm-1": 76, "symmetry": "B3g", "allowed_in": "Raman", "gruneisen_parameter": 1.7, "slope_cm-1_per_GPa": 1.4, "kinetic_energy_and_motion": "Pb 72%, Ni 27%"}, {"frequency_cm-1": 77, "symmetry": "B3u", "allowed_in": "infrared", "gruneisen_parameter": 4.4, "slope_cm-1_per_GPa": 3.7, "kinetic_energy_and_motion": "Ni 74%, Pb 22%"}, {"frequency_cm-1": 87, "symmetry": "B2g", "allowed_in": "Raman", "gruneisen_parameter": 1.3, "slope_cm-1_per_GPa": 1.2, "kinetic_energy_and_motion": "Pb 86%"}, {"frequency_cm-1": 92, "symmetry": "B1u", "allowed_in": "infrared", "gruneisen_parameter": 3.5, "slope_cm-1_per_GPa": 3.6, "kinetic_energy_and_motion": "Ni 96%"}, {"frequency_cm-1": 98, "symmetry": "Ag", "allowed_in": "Raman", "gruneisen_parameter": 2.7, "slope_cm-1_per_GPa": 3.0, "kinetic_energy_and_motion": "Ni 63%, Y 33%"}, {"frequency_cm-1": 100, "symmetry": "B3u", "allowed_in": "infrared", "gruneisen_parameter": 1.8, "slope_cm-1_per_GPa": 2.0, "kinetic_energy_and_motion": "Pb 50%, Y 44%"}, {"frequency_cm-1": 113, "symmetry": "Ag", "allowed_in": "Raman", "gruneisen_parameter": 1.9, "slope_cm-1_per_GPa": 2.5, "kinetic_energy_and_motion": "Y 73%, Ni 27%"}, {"frequency_cm-1": 119, "symmetry": "B2g", "allowed_in": "Raman", "gruneisen_parameter": 2.8, "slope_cm-1_per_GPa": 3.7, "kinetic_energy_and_motion": "Ni 69%, Pb 26%"}, {"frequency_cm-1": 123, "symmetry": "B3u", "allowed_in": "infrared", "gruneisen_parameter": 1.8, "slope_cm-1_per_GPa": 2.4, "kinetic_energy_and_motion": "Y 62%, Pb 35%"}, {"frequency_cm-1": 126, "symmetry": "B3g", "allowed_in": "Raman", "gruneisen_parameter": 1.8, "slope_cm-1_per_GPa": 2.5, "kinetic_energy_and_motion": "Y 97%"}, {"frequency_cm-1": 126, "symmetry": "Au", "allowed_in": "neither Raman nor infrared", "gruneisen_parameter": 1.6, "slope_cm-1_per_GPa": 2.2, "kinetic_energy_and_motion": "Y 97%"}, {"frequency_cm-1": 134, "symmetry": "B1u", "allowed_in": "infrared", "gruneisen_parameter": 2.3, "slope_cm-1_per_GPa": 3.5, "kinetic_energy_and_motion": "Y 67%, Ni 18%"}, {"frequency_cm-1": 137, "symmetry": "B2u", "allowed_in": "infrared", "gruneisen_parameter": 2.0, "slope_cm-1_per_GPa": 3.0, "kinetic_energy_and_motion": "Y 70%, Ni 20%"}, {"frequency_cm-1": 139, "symmetry": "B3u", "allowed_in": "infrared", "gruneisen_parameter": 2.0, "slope_cm-1_per_GPa": 3.1, "kinetic_energy_and_motion": "Y 64%, Pb 33%"}, {"frequency_cm-1": 139, "symmetry": "B2g", "allowed_in": "Raman", "gruneisen_parameter": 1.8, "slope_cm-1_per_GPa": 2.8, "kinetic_energy_and_motion": "Y 87%"}, {"frequency_cm-1": 145, "symmetry": "B1g", "allowed_in": "Raman", "gruneisen_parameter": 1.6, "slope_cm-1_per_GPa": 2.5, "kinetic_energy_and_motion": "Y 64%, Ni 32%"}, {"frequency_cm-1": 150, "symmetry": "Ag", "allowed_in": "Raman", "gruneisen_parameter": 2.1, "slope_cm-1_per_GPa": 3.5, "kinetic_energy_and_motion": "Y 72%, Pb 25%"}, {"frequency_cm-1": 164, "symmetry": "B1u", "allowed_in": "infrared", "gruneisen_parameter": 1.7, "slope_cm-1_per_GPa": 3.1, "kinetic_energy_and_motion": "Y 95%"}, {"frequency_cm-1": 166, "symmetry": "B2g", "allowed_in": "Raman", "gruneisen_parameter": 2.3, "slope_cm-1_per_GPa": 4.2, "kinetic_energy_and_motion": "Ni 95%"}, {"frequency_cm-1": 169, "symmetry": "B3u", "allowed_in": "infrared", "gruneisen_parameter": 2.2, "slope_cm-1_per_GPa": 4.2, "kinetic_energy_and_motion": "Ni 97%"}, {"frequency_cm-1": 171, "symmetry": "B2g", "allowed_in": "Raman", "gruneisen_parameter": 1.61, "slope_cm-1_per_GPa": 3.1, "kinetic_energy_and_motion": "Y 76%, Pb 21%"}, {"frequency_cm-1": 177, "symmetry": "B1u", "allowed_in": "infrared", "gruneisen_parameter": 2.02, "slope_cm-1_per_GPa": 4.0, "kinetic_energy_and_motion": "Ni 66%, Pb 30%"}, {"frequency_cm-1": 178, "symmetry": "Ag", "allowed_in": "Raman", "gruneisen_parameter": 2.12, "slope_cm-1_per_GPa": 4.2, "kinetic_energy_and_motion": "Ni 75%, Pb 25%"}, {"frequency_cm-1": 185, "symmetry": "Au", "allowed_in": "neither Raman nor infrared", "gruneisen_parameter": 1.88, "slope_cm-1_per_GPa": 3.9, "kinetic_energy_and_motion": "Ni 72%, Pb 28%"}, {"frequency_cm-1": 186, "symmetry": "B2u", "allowed_in": "infrared", "gruneisen_parameter": 1.7, "slope_cm-1_per_GPa": 3.5, "kinetic_energy_and_motion": "Ni 63%, Pb 32%"}, {"frequency_cm-1": 187, "symmetry": "B3g", "allowed_in": "Raman", "gruneisen_parameter": 1.89, "slope_cm-1_per_GPa": 3.9, "kinetic_energy_and_motion": "Ni 70%, Pb 27%"}, {"frequency_cm-1": 189, "symmetry": "B1g", "allowed_in": "Raman", "gruneisen_parameter": 1.96, "slope_cm-1_per_GPa": 4.1, "kinetic_energy_and_motion": "Ni 53%, Pb 34%"}], "bulk_modulus_GPa": 90, "percent_change_of_axes_for_1_percent_of_volume": {"a": 0.44, "b": 0.34, "c": 0.22}}, "structure": {"cell": {"a": 7.201, "b": 4.528, "c": 7.762}, "sites": [["Y", "4c", 0.0123, 0.25, 0.2052], ["Ni", "4c", 0.2966, 0.25, 0.9172], ["Pb", "4c", 0.1934, 0.25, 0.588]], "relaxed_in": "r²SCAN", "starting_structure": "a calculated one from the Open Quantum Materials Database"}, "ground_state": {"method": "r²SCAN", "program": "dft", "energy_above_hull_meV_per_atom": 0, "magnetic_order": "none"}, "notes_on_the_results": {"notes": ["If it's really a metal, free electrons largely hide the infrared lines.", "A separate calculation of its harmonic spectrum, by frozen waves, found no imaginary mode at its own wavevectors.", "The remaining notes are on the crystal's structure and ground state.", "Learned potentials relaxed some other structures of this formula and put them higher, and DFT didn't calculate them, so one may still be lower."]}, "run_times": {"this_property": ["r²SCAN relaxation in a fixed cell, 8 runs (12 atoms, 360 k-points): from 9 s (2 steps) to 23 s (4 steps) on 16 vCPUs (AMD EPYC), summing to 1.7 min.", "r²SCAN DFPT Γ-point phonons with their ground state, 3 runs (12 atoms, 360 k-points): 26 to 47 min each on 16 vCPUs, summing to 1.9 h.", "Together these used 31 vCPU-hours."]}}